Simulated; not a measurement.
{"formula": "PaPtBe", "space_group": "P6_3/mmc", "property": "orbital make-up of the electronic states", "method": {"name": "r²SCAN, with Löwdin's projections of the states", "program": "our DFT code", "known_error": "In our tests on 61 crystals, our DFT code and VASP agreed within 0.05 eV on a centre and 1 point on a share nine times in ten, but another choice of orbitals often changes a share by 10 to 60% of itself, and typically moves a centre by 0.1 eV, or by 0.3 for an early metal's d and 0.7 for a metal's p."}, "notes": ["Our DFT code projects the states on free atoms' orbitals, made orthogonal by Löwdin's method, and our own script averages over energy, so counts and shares are approximate.", "A shell's centre is the mean energy of the middle 80% of its filled states, over all its element's atoms, and its marks are the means around their 10% and 90% points. Its count includes its share of the bonds, so a formally empty shell has one too.", "Energies are from the Fermi level, and states are counted down to −12 eV, or −17 for Pa 6d. A shell may have gaps between its marks, so its centre is a mean and needn't be a level. Weight in a distant band can pull a mark far out, and the centre too.", "In reality the 5f states of Pa are much changed by spin–orbit coupling and by correlation, which are left out, so their figures are only a rough guide.", "Densities of states are of both spins, and are converged to about 5%, except beside narrow peaks and in dips. Those at the Fermi level are averaged over about 0.1 eV, so beside a steep edge they take in its tail.", "The rest of the states lies in shells that aren't named, such as most elements' outer s, or in no orbital, as between the atoms. Most metals' empty p shells aren't projected on, so their neighbours' counts and shares take in part of that weight.", "The d shell of Pa is wide enough to take in part of the neighbours' states, so its weight in the filled states and at the Fermi level can be too high.", "These states are calculated without spin–orbit coupling, which would split Pt 5d.", "The remaining notes are on the crystal's structure and ground state.", "Few compounds of Pa have been made, so a missing competing phase is likelier than usual.", "DFT can miss strong correlation in the 5f bands of protactinium, so the real states at the Fermi level may be quite different."], "caution": "The crystal's structure or ground state is in some doubt; see the notes after the results.", "values": {"filled_shells": {"Pa 6d": {"electrons_per_atom": 3.0, "centre_eV": -3.25, "lower_mark_eV": -6.1, "upper_mark_eV": -0.6}, "Pa 5f": {"electrons_per_atom": 1.6, "centre_eV": -1.37, "lower_mark_eV": -4.5, "upper_mark_eV": -0.1}, "Pt 5d": {"electrons_per_atom": 8.6, "centre_eV": -4.41, "lower_mark_eV": -5.5, "upper_mark_eV": -3.2}}, "states_at_the_fermi_level_per_eV_per_atom": 0.75, "mean_states_per_eV_per_atom_in_ranges_from_the_fermi_level": {"−1.5 to 0 eV": 0.71, "−0.3 to 0 eV": 0.79, "0 to 0.3 eV": 0.88, "0 to 1.5 eV": 2.44}, "shares_at_the_fermi_level_percent": {"Pa 5f": 54, "Pa 6d": 20, "Pt 5d": 5, "the rest": 22}, "states_at_the_fermi_level_per_eV_per_atom_of_its_element": {"Pa 6d": 0.44, "Pa 5f": 1.21, "Pt 5d": 0.11}}, "structure": {"cell": {"a": 4.235, "c": 6.808}, "sites": [["Pa", "2a", 0, 0, 0], ["Pt", "2c", "1/3", "2/3", 0.25], ["Be", "2d", "1/3", "2/3", 0.75]], "relaxed_in": "r²SCAN", "starting_structure": "a calculated one from the Open Quantum Materials Database"}, "ground_state": {"method": "r²SCAN", "program": "our DFT code", "energy_above_hull_meV_per_atom": 7, "magnetic_order": "ferromagnetic", "kind_of_order_is_decided_in_this_method": false}, "notes_on_the_results": {"notes": ["Within 1.5 eV of the Fermi level the density of states, per eV and atom and averaged over about 0.1 eV, is highest (4.21) at +1.00 eV. Within 1.5 eV of the Fermi level it is lowest (0.31) at the lower end of that range.", "The remaining notes are on the crystal's structure and ground state.", "The magnetic order is undecided, since a rougher run with opposed spins, which are slight within the atomic spheres, ended near or below parallel spins and wasn't followed up. DFT often gives a metal weak moments that the real one lacks, so this one's may not be real.", "The moments vanish in a run with spin–orbit coupling, so the magnetic order that is given may exist only without it."]}, "run_times": {"this_property": ["Our DFT code, r²SCAN single point with density of states, 2 runs (6 atoms, 3,240-point k-mesh for the density of states, spin-polarised): 14 s (500 k-points) and 28 s (1,800 k-points) on 16 vCPUs."]}}